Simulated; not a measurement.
{"step": "AlH3(N(CH3)3)* → AlH3* + N(CH3)3*", "covered_by": "I*, 9 in the cell, or 6.2 a nm²", "face": "θ-CuAl₂(001)", "about": "Part of a network of reactions for the thermal atomic layer deposition of CuAl2 on itself. The slab was cut from the crystal at rev-vdW-DF2's lattice (a = 6.044, c = 4.870 Å), and is 7.1 Å thick, with its lowest 55% of atoms held and Al outermost. In rev-vdW-DF2 it had the lowest surface energy of 29 endings of 9 low-index faces that aren't polar, each in its smallest cell, at chemical potentials midway between those of the film's equilibria with its two neighbouring solids. In rev-vdW-DF2's tests of this slab with Cl, CO and an adatom, a finer k-mesh than the energies' moved an energy of adsorption by up to 0.07 eV (5.8%), a wider cell (where the site was the same) by 0.02 eV (1.8%), and more held layers by 0.10 eV (8.0%), where the percentages are of those energies' mean size. The film is taken to be this form of the crystal, though it may grow in another, or be amorphous.", "method": "Plane-wave PAW DFT in our DFT code. rev-vdW-DF2 made the structures and vibrations, from starts that learned potentials proposed, and r²SCAN+rVV10, optB88-vdW and RPBE are single points on those structures. optB88-vdW is close kin to rev-vdW-DF2, so their agreement shows little. RPBE has no dispersion, so it binds large fragments too weakly, to the slab and to each other. A star marks what is adsorbed. Energies are electronic, with no zero-point energy unless they say so. PET-MAD ran with D3 dispersion. The slab is Al64Cu24, with its lowest 48 atoms held, in a cell of 1.46 nm² by 27.5 Å, with a dipole correction. Its k-mesh is 3×3 for structures and 3×3 for energies, which are extrapolated from a Gaussian smearing of 0.2 eV. Each energy had a search for lower electronic states. rev-vdW-DF2's also tested for a magnet, and the other methods have spin only where it found one. In a bond or a structure the slab's atoms are marked (s) and the layer's (l), and z is from the slab's highest atom under the layer alone. Atoms count as bonded within 1.22 times the sum of their covalent radii plus 0.1 Å, and hollows of different stacking aren't told apart. Wavenumbers are with the slab held still, so by the reduced mass the stretch of a bond to one of its atoms is too low, by up to about half where that atom is much the lighter. The layer is held still too, so the stretch of a heavy atom's bond to one of its light atoms can be several times too low. The layer's copies are spectators, and whatever the equation names is added to them. Every structure has that same count, which stay whole on the slab but are arranged anew, and its energy is taken against the layer alone, as its own search arranged it, which needn't be the lowest way. What is added can squeeze the spectators into the rest of a small cell, which can cost more than on a wide face at this coverage. Only a metal atom that is added, bare or in a complex, may bond to spectators, and not if one of its ligands is their like. Any other bond to one counts as another species, and so as another step. Whether such a layer would form, or last at a process's temperature, isn't tested here. Each reactant and product is at its lowest found, in a cell of its own with the whole layer. But AlH3(N(CH3)3)* was sought by landing the free molecule, so a lower form may lie behind a barrier. A path may pass through such a form, and the values still count from the given one.", "the_layer_alone_in_rev-vdW-DF2": {"copies_by_their_bonds": {"I to 1 Al": 5, "I to 2 Al": 4}}, "search": "The learned potential PET-MAD began 36 scans and 80 guesses with the bonds half made, tried tops in 96 further arrangements of the spectators, and refined the lowest. DFT tried 3 of its lowest paths, and a lower one may exist. Moves between sites, of the spectators too, are taken to be faster than the step.", "known_errors": ["Against 15 barriers of small molecules on Ru, Rh, Ir and NiAl, derived from measurements (three are those of functionals that match molecular beams, one of them RPBE), the mean absolute error was 0.41 eV (46% of the mean size) in rev-vdW-DF2, 0.50 (55%) in r²SCAN+rVV10, 0.35 (39%) in optB88-vdW and 0.16 (18%) in RPBE. On average rev-vdW-DF2 put the 7 from the gas 0.56 eV (77%) too low, the 5 splittings on the surface 0.29 eV (31%) too low and the 3 recombinations 0.28 eV (22%) too high. In rev-vdW-DF2, 29 differences between them of over 0.2 eV (0.87 on average) were 58% off, and 86% had the right sign. So rev-vdW-DF2 missed our pass mark (0.2 eV and 25%, with differences under 50% off and 85% right in sign). RPBE met it. Trends between faces are barely tested. No measured case had a halogen, a precursor or a large ligand, or was on Mo or a silicide.", "In all 26 whole reactions that were checked against tabulated enthalpies (of metal halides, carbonyls and RuO₄), all four methods put the way from the gaseous precursor to the film too far uphill, by a mean 1.6 to 1.9 eV a molecule (47% to 57% of the mean size). Their spread doesn't show this error, and how it's shared among the steps is unknown.", "That check is of clean faces. Among spectators only two values were checked, water's binding among O on Ru and CO's barrier to burning among O on Rh (with 0.44 of a layer, against the measured 0.5), and the mean absolute error was 0.18 eV (20% of the mean size) in rev-vdW-DF2, 0.33 (37%) in r²SCAN+rVV10, 0.18 (21%) in optB88-vdW and 0.27 (30%) in RPBE. These are too few for a pass.", "A lower arrangement may exist. A fragment that is no step's reactant has seldom had such a start.", "Of 161 random states and tops on covered faces, a search twice as long from another seed found one lower by over 0.1 eV for 29 (18%), by 1.12 eV at most, and only a higher one for 25. It found one for 1 of the 2 that had none.", "In 14 random cases with no spin in the narrower cells, VASP's r²SCAN+rVV10 gave the saddles' heights over their two ends within 0.008 eV of this program's on average (1.0% of their mean size), and 0.04 eV at worst."], "outcome": "On the lowest proposed path DFT found no saddle, and its products relaxed straight back to the reactants. The path may rise further, so the barrier is a lower bound for it. The top is no stationary point: DFT relaxed it with its reacting coordinates held where PET-MAD's path was highest, and with springs on any other bond within the adsorbate that was about to part.", "top_above_the_reactants_eV": {"covered": {"rev-vdW-DF2": 0.93, "r²SCAN+rVV10": 0.84, "optB88-vdW": 0.95, "RPBE": 0.43, "range": "0.52 eV, 66% of their mean size (0.11 eV without RPBE)"}, "clean": {"rev-vdW-DF2": 0.82, "r²SCAN+rVV10": 0.97, "optB88-vdW": 0.81, "RPBE": 0.73}}, "top_above_the_free_molecule_eV": {"covered": {"rev-vdW-DF2": -0.06, "r²SCAN+rVV10": -0.43, "optB88-vdW": -0.05, "RPBE": 0.86, "range": "1.29 eV, 369% of their mean size (0.38 eV without RPBE)", "signs": "differ, but only by RPBE's"}, "clean": {"rev-vdW-DF2": -0.93, "r²SCAN+rVV10": -1.03, "optB88-vdW": -0.91, "RPBE": -0.31}}, "rates": {"about": "By transition-state theory, at kT/h over the highest in free energy of the top and the two sides, with no tunnelling, diffusion or count of equivalent paths. Where two fragments meet, a constant is per site, and is to be multiplied by both coverages. The adsorbate's atoms vibrate harmonically on a rigid slab, with imaginary modes and those under 50 cm⁻¹ raised to that, which understates the entropy of what is loosely bound. They leave out the layer's own vibrations and the entropy of its arrangements. The products apart have no energy here, so no rise to them is counted.", "°C": [200, 300, 400], "forward": {"rev-vdW-DF2_zero_point_change_to_the_top_eV": -0.04, "rev-vdW-DF2_prefactor_over_the_top_at_300_°C_per_s": "7.1e+13", "log10_rate_constant_per_s": {"rev-vdW-DF2": [4.3, 6.0, 7.2], "r²SCAN+rVV10": [5.3, 6.8, 7.9], "optB88-vdW": [4.1, 5.8, 7.0], "RPBE": [9.7, 10.4, 11.0], "range": [5.6, 4.6, 4.0], "range_without_RPBE": [1.2, 1.0, 0.9]}}, "from_the_gas": {"about": "Of an ideal gas that is trapped at every collision, and then either leaves or takes this step, on 15 sites a nm². It assumes a free way to where the path begins, which may be a ready hole in the layer, so the real chance may be orders of magnitude lower.", "collisions_per_site_and_s_at_10_Pa": [8600.0, 7800.0, 7200.0], "log10_chance_per_collision_if_the_way_in_is_free": {"rev-vdW-DF2": [-4.6, -4.6, -4.5], "r²SCAN+rVV10": [-0.7, -1.3, -1.7], "optB88-vdW": [-4.7, -4.6, -4.6], "RPBE": [-14.3, -12.6, -11.3], "range": [13.6, 11.3, 9.6], "range_without_RPBE": [4.0, 3.3, 2.9]}}}, "in_rev-vdW-DF2": {"apart": {"AlH3(N(CH3)3)*": "Al to 1 Al; H to 1 Al (×2); H to 2 Al; Al to a spectator's I (×2)"}, "along_the_path": {"before": {"eV_against_the_top_on_the_structures_mesh": -0.82, "parting_Al1–N6_Å": 2.06, "bonded": "Al to 3 Al; H to 1 Al (×3); Al to a spectator's I"}, "top": {"eV_against_the_top_on_the_structures_mesh": 0.0, "parting_Al1–N6_Å": 3.82, "bonded": "Al to 4 Al and 1 Cu; H to 1 Al (×3); Al to a spectator's I"}}, "at_the_top": {"bonds_to_the_slab_Å": {"Al1–Cu(s)": [2.6], "Al1–Al(s)": [2.72, 2.78, 2.79, 2.96], "H15–Al(s)": [1.74], "H16–Al(s)": [1.8], "H17–Al(s)": [1.72]}, "own_bonds_Å": {"C2–N6": 1.46, "N6–C7": 1.46, "N6–C11": 1.46, "Al1–H15": 1.74, "Al1–H16": 1.7, "Al1–H17": 1.76}, "bader_charge_e": -0.38, "bader_charges_e": {"Al1": 2.08, "C2": 0.33, "N6": -0.96, "C7": 0.33, "C11": 0.33}, "work_function_eV": {"the_layer_alone": 4.96, "with_it": 4.71}, "wavenumbers_cm-1": "43 45 57 78 89 103 178 220 253 274 278 307 370 416 419 550 639 727 817 1025 1025 1033 1057 1082 1084 1165 1194 1205 1254 1256 1313 1338 1388 1389 1425 1427 1428 1430 1447 1453 1454 1467 2813 2814 2827 2965 2966 2971 3009 3011 3017", "to_the_nearest_spectators_Å": ["Al1–I(l) 2.60", "H17–I(l) 3.13", "H15–I(l) 3.49"], "structure_Å": "Al1 0.00 0.00 1.25; C2 0.81 -1.00 5.48; H3 1.43 -0.12 5.24; H4 0.81 -1.13 6.59; H5 1.29 -1.88 5.03; N6 -0.53 -0.83 4.94; C7 -1.35 -2.01 5.21; H8 -0.88 -2.90 4.77; H9 -2.34 -1.88 4.76; H10 -1.47 -2.18 6.31; C11 -1.16 0.37 5.46; H12 -0.55 1.25 5.22; H13 -1.29 0.33 6.57; H14 -2.15 0.50 5.01; H15 -1.40 1.03 1.29; H16 -0.96 -1.40 1.30; H17 1.41 -1.05 1.30; Cu(s) 0.17 0.18 -1.34; Al(s) 1.12 2.25 -0.30; Al(s) 2.13 -1.01 -0.25; Al(s) -1.98 1.14 -0.35; Al(s) -0.81 -2.02 -0.38; I(l) 1.35 1.75 2.63; I(l) 4.38 -0.37 1.97; I(l) -1.58 4.31 2.47"}}, "notes": ["In RPBE the reactant lies above the free molecule at this structure, so barriers and rates from that state mean little there."], "doubts": ["The barrier to getting through the layer from the gas has no estimate here, and may be what limits this step."], "notes_on_the_results": {"doubts": ["The top, with the layer, moves an atom of the slab by about 0.97 Å, so it doesn't simply lie on the face as that was cut.", "Another path has a saddle in rev-vdW-DF2, at +0.95 eV from this top."]}, "run_times": ["a search for a fragment's layers with the learned potential PET-MAD (104 atoms): 2,103 s on 16 vCPUs (AMD EPYC).", "anneals by molecular dynamics, and relaxations with a learned potential, and not DFT (97 atoms): 159 s on one shared H100.", "relaxations with a learned potential, and not DFT (97 atoms): 1 s on one shared H100.", "rev-vdW-DF2 relaxation of a slab in our DFT code, 5 runs (97 atoms): 138 to 333 s each on 16 vCPUs (AMD EPYC).", "rev-vdW-DF2 single point on a slab in our DFT code, with a search for lower electronic states, 4 runs (97 to 114 atoms): 39 to 559 s each on 16 vCPUs (AMD EPYC, Intel Xeon).", "a search for a fragment's poses with the learned potential PET-MAD (105 atoms): 1,548 s on 16 vCPUs (AMD EPYC).", "a search for a step's saddles with the learned potential PET-MAD, 2 runs (105 to 114 atoms): 1,500 to 3,265 s each on 16 vCPUs (AMD EPYC).", "a search for a fragment's poses among spectators with the learned potential PET-MAD (114 atoms): 1,683 s on 16 vCPUs (Intel Xeon).", "rev-vdW-DF2 search for a saddle and its ends in our DFT code, with the learned potential PET-MAD choosing the steps (114 atoms): 1,764 s on 16 vCPUs (AMD EPYC).", "r²SCAN+rVV10 single point on a slab in our DFT code, with a search for lower electronic states, 2 runs (97 to 114 atoms): 195 to 589 s each on 16 vCPUs (AMD EPYC, Intel Xeon).", "optB88-vdW single point on a slab in our DFT code, with a search for lower electronic states, 2 runs (97 to 114 atoms): 40 to 116 s each on 16 vCPUs (AMD EPYC).", "RPBE single point on a slab in our DFT code, with a search for lower electronic states, 2 runs (97 to 114 atoms): 47 to 165 s each on 16 vCPUs (AMD EPYC, Intel Xeon).", "rev-vdW-DF2 force constants of an adsorbate by finite differences in our DFT code, 3 runs (114 atoms): 954 to 3,377 s each on 16 vCPUs (AMD EPYC, Intel Xeon)."]}